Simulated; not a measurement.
{"formula": "MgB2", "space_group": "P6/mmm", "property": "the optical frequencies, with the atoms that move in each", "method": {"name": "lattice dynamics at Γ, starting from the crystal as relaxed in HSE06+D3", "program": "our DFT code", "run_in": "HSE06+D3", "as_run": ["Our DFT code calculated the vibrations at Γ from displacements in HSE06+D3, for the relaxed crystal. No second code here has checked a metal's vibrations in a hybrid."], "in_general": "The harmonic frequencies at the zone centre of the primitive cell are calculated in the ground state's own method and magnetic order, for a metal or an insulator. They leave out the longitudinal shift, anharmonicity and the rest of the zone, so they can't show that a crystal is stable. Against 15 or more crystals' measurements, r²SCAN's and HSE06's highest frequency was typically 2 or 3% off, more if soft. Our DFT code gives the force constants, or VASP the forces on displaced atoms, from which our own scripts take them. The scripts impose the crystal's symmetry and the acoustic sum rule, and find the modes."}, "notes": ["Our DFT code calculated the vibrations at Γ from displacements in HSE06+D3, for the relaxed crystal. No second code here has checked a metal's vibrations in a hybrid."], "values": {"lowest_optical_vibration_at_Γ_in_cm⁻¹": 370, "highest_vibration_at_Γ_without_the_longitudinal_shift_in_cm⁻¹": 752}, "structure": {"cell": {"a": 3.041, "c": 3.433}, "sites": [["Mg", "1a", 0, 0, 0], ["B", "2d", "1/3", "2/3", 0.5]], "relaxed_in": "HSE06+D3", "starting_structure": "a measured one from the Crystallography Open Database"}, "notes_on_the_results": {"notes": ["Optical vibrations at Γ in cm⁻¹, each with the element that has the largest share of its kinetic energy: 370 (×2, 53% B), 408 (×2, 100% B), 432 (53% B), 752 (100% B).", "Each element's frequency in cm⁻¹, if one of its atoms moved in every primitive cell, all in step, with the other atoms held, as a root mean square over sites and directions: Mg 269 and B 437. That leaves out the forces between an atom and its own copies, the nearest 3.0 Å away, so an atom that moved alone could be far faster. The root mean square of all the frequencies at Γ, with the three acoustic ones as zero, is 389 cm⁻¹."]}, "run_times": {"this_calculation": ["Our DFT code, HSE06+D3 finite-difference Γ-point phonons with their ground state (3 atoms, 9,196 k-points): 7.5 min on 32 vCPUs (Intel Xeon).", "Our DFT code, r²SCAN+rVV10 single point with band energies (3 atoms, 2,028 k-points, bands at 538 k-points): 3 s on 4 vCPUs (Intel Xeon).", "Together these used 4.0 vCPU-hours."]}}